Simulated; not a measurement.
{"formula": "Sr2Cu2CoO2Se2", "space_group": "I4/mmm", "property": "Bader charges", "method": {"name": "r²SCAN, with Bader's analysis of the density", "program": "our DFT code", "known_error": "In our tests on over 100 crystals, our DFT code's and VASP's mean charges of an element differed by 0.01 e in the median, and by about 0.3 e at most, in perchlorates, where our DFT code's match a calculation with all the electrons."}, "notes": ["A Bader charge is not an oxidation state: in a salt it's usually smaller, and in an alloy it also counts how the atoms share the space.", "Our own script averages the atoms' charges, and gives any maximum of the density on a bond between two like atoms of a non-metal or metalloid to those atoms.", "The remaining notes are on the crystal's structure and ground state.", "r²SCAN can choose the wrong magnetic order, or give one to a crystal that really has none."], "caution": "The crystal's structure or ground state is in some doubt; see the notes after the results.", "structure": {"cell": {"a": 4.031, "c": 18.382}, "sites": [["Sr", "4e", 0, 0, 0.4119], ["Cu", "4d", 0, 0.5, 0.25], ["Co", "2a", 0, 0, 0], ["O", "4c", 0, 0.5, 0], ["Se", "4e", 0, 0, 0.1689]], "relaxed_in": "r²SCAN", "starting_structure": "a measured one from the Crystallography Open Database"}, "values": {"mean_charges_e": {"Sr": 1.53, "Cu": 0.34, "Co": 1.17, "O": -1.39, "Se": -1.06}, "mean_basin_volumes_Å3": {"Sr": 16.6, "Cu": 13.7, "Co": 10.6, "O": 12.9, "Se": 26.2}}, "ground_state": {"method": "r²SCAN", "program": "our DFT code", "energy_above_hull_meV_per_atom": 36, "magnetic_order": "antiferromagnetic"}, "notes_on_the_results": {"notes": ["The remaining notes are on the crystal's structure and ground state.", "Without a U, the gap in r²SCAN of a compound with moments on an open d shell can be several times too narrow."]}, "run_times": {"this_property": ["Our DFT code, r²SCAN single point with Bader charges (18 atoms, 128 k-points, spin-polarised): 98 s on 16 vCPUs (AMD EPYC)."]}}